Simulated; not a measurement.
{"material": "amorphous SiO₂/largely crystalline HfO₂ with an oxide layer of 75% Ba and 25% Lu", "family": "dipole layers between amorphous silica and largely crystalline hafnia", "design": {"dopant": "Ba", "codopant": "Lu", "share": 25}, "added_cations_1e14_per_cm2": {"Ba": 5.44, "Lu": 1.81}, "method": "Learned potentials made this structure. NEP89 quenched the two films, and PET-MAD relaxed them, and then, with every mass set to 25 u, melted the middle of the stack at 5000 K, held it at 3200 K for 4.5 ps, cooled it to 1400 K in 9 ps and then to 100 K, and relaxed it. r²SCAN at 500 eV (PAW, Γ point, dipole correction) then relaxed it for up to 12 steps, towards 0.12 eV/Å. Atoms tagged 0 stayed where the potentials put them, and those tagged 2 moved as one body. The undoped stacks' and crystalline oxides' values were calculated beforehand in the DFT code, with the same PAW files. A threshold shift is the vacuum step of a blank, which is the same stack with a layer of HfO₂, less this stack's.", "check_against_measurements": "This method missed its check: for six elements, differences between mean shifts were 0.32 V off, where 0.25 was allowed and predicting no change gives 0.44. That supports a large change's direction, and not its size. The other quantities are unchecked. No measured shift was compared for Ba. No measured shift was compared for Lu.", "limits": "There is no silicon channel, gate metal or fixed charge, and the layer was put at the interface by hand. The potentials have no explicit long-range electrostatics. PET-MAD's energies favour large dipoles more than r²SCAN's do, so it probably exaggerates differences between layers. The slab's free faces can set its gap. The melt's height is fixed by an assumed volume for each oxide, which the added thickness mostly repeats.", "note": "This is one small glass. Its step scatters from glass to glass by 0.6 to 1.2 V, depending on the layer, so only the mean of many is a prediction. A state's shares are as the DFT code divides it among the atoms, and another division would give other shares.", "zero_of_the_shifts": "The blank only adds HfO₂ to HfO₂, which should shift nothing, yet its vacuum step lies 0.26 ± 0.05 V from that of the stack with no layer, for an unknown cause. So the zero of these shifts is unsure by about that much, and those from the blank were mostly more negative than the measured ones.", "threshold_shift_of_all_cells_V": {"mean": -1.091, "standard_error": 0.083, "cells": 128, "mean_from_the_stack_with_no_layer": -0.827}, "r2SCAN": {"vacuum_step_hafnia_less_silica_eV": 0.148, "slab_gap_eV": 3.992, "highest_filled_state_shares": {"O": 0.91, "Si": 0.0, "Hf": 0.04, "Ba": 0.05, "Lu": 0.0}, "lowest_empty_state_shares": {"O": 0.68, "Si": 0.19, "Hf": 0.02, "Ba": 0.09, "Lu": 0.02}, "threshold_shift_V": -2.054, "largest_force_left_eV_per_angstrom": 0.573, "dopants": {"Ba": {"effective_coordination_number": 4.95, "oxygen_bond_angstrom": 2.642, "share_of_its_oxygens_on_Si": 0.5, "share_of_its_oxygens_on_Hf": 0.46}, "Lu": {"effective_coordination_number": 5.72, "oxygen_bond_angstrom": 2.225, "share_of_its_oxygens_on_Si": 0.33, "share_of_its_oxygens_on_Hf": 0.56}}, "Si_O_Si_bridges": 43, "oxygens_on_one_Si": 10, "O_O_bonds": 0}, "structure_from_the_learned_potentials": {"cell_angstrom": [10.5, 10.5, 29.0], "elements": "O O O O O Si O Si O O O O Si O Si O Si O Si O O O O Si O Si Si Si O Si O O O Si O Si Si O Si Si O O Si O O Si O Si O O O O O O O Si Si O O O O Si O O O O O O Si O O Si O Hf O O O O Hf Hf O O Hf O O Hf O O Hf O Hf O O O O O Hf O Hf O O O O O O O Hf O O O Hf Hf Hf O O Hf O Hf Hf O O O Hf Hf Hf O O O O O O Hf Hf Hf O O Hf O O O O O O Hf O Ba Lu Ba O O Lu O Ba Ba O O O O O Ba Ba", "tags": "00010111010101100110000000010110111000000010110111001100010111111011110112222121121122112121222212112222122121122112121222111122211211121111121211111111111111111", "positions_angstrom": [[1.98, 3.914, 7.879], [7.871, 2.614, 7.997], [5.545, 5.747, 6.501], [5.054, 7.861, 10.332], [4.013, 0.08, 5.921], [1.702, 0.969, 11.84], [3.566, 6.016, 9.315], [1.748, 3.998, 11.277], [9.98, 6.447, 5.119], [0.199, 0.306, 12.164], [4.756, 4.007, 8.269], [5.08, 1.163, 14.584], [0.583, 4.335, 8.609], [8.067, 0.008, 12.31], [3.499, 7.414, 10.119], [0.914, 9.46, 8.858], [7.845, 2.907, 6.382], [1.216, 2.45, 11.428], [2.391, 9.986, 9.209], [8.814, 4.104, 5.861], [8.344, 1.584, 5.546], [6.611, 7.559, 8.178], [1.002, 4.284, 5.465], [5.262, 9.753, 6.537], [1.362, 9.98, 6.345], [8.335, 0.04, 6.069], [10.143, 5.045, 5.96], [9.228, 0.983, 11.777], [5.351, 8.254, 5.914], [5.365, 4.158, 12.434], [6.48, 8.595, 12.916], [2.798, 0.661, 8.173], [8.335, 3.738, 10.447], [6.632, 9.783, 11.872], [2.82, 0.915, 13.027], [9.176, 7.733, 5.758], [5.084, 4.227, 6.699], [10.095, 8.07, 7.054], [2.203, 3.553, 6.291], [0.196, 9.522, 7.41], [6.27, 3.27, 6.131], [4.989, 9.603, 8.124], [4.495, 1.232, 13.114], [9.394, 0.018, 7.324], [8.963, 1.242, 10.194], [4.224, 4.587, 9.682], [2.123, 1.965, 5.986], [3.834, 8.576, 16.816], [5.328, 0.292, 12.041], [4.854, 5.123, 13.603], [6.756, 10.362, 6.408], [8.835, 9.25, 5.14], [2.642, 7.43, 11.45], [6.849, 9.507, 10.226], [10.26, 2.956, 8.781], [2.582, 0.539, 6.573], [6.294, 7.138, 6.631], [3.032, 8.531, 9.062], [7.734, 7.048, 5.95], [10.307, 7.763, 14.02], [6.93, 3.751, 12.738], [8.419, 3.836, 12.089], [9.206, 5.084, 12.697], [1.738, 4.706, 12.693], [2.399, 0.099, 10.683], [10.331, 5.324, 7.562], [3.087, 3.708, 10.403], [0.809, 4.869, 10.146], [8.794, 2.621, 9.336], [5.341, 4.713, 10.881], [3.7, 4.014, 5.883], [5.897, 8.666, 9.188], [8.41, 0.949, 16.328], [1.76, 7.192, 22.353], [5.258, 0.509, 23.881], [0.01, 0.823, 22.054], [5.256, 3.316, 23.819], [1.737, 4.691, 19.984], [8.761, 1.942, 22.348], [5.295, 0.778, 18.733], [3.626, 1.984, 18.361], [1.758, 0.51, 23.876], [3.454, 3.497, 19.726], [8.754, 4.444, 16.044], [5.261, 8.57, 23.827], [5.261, 7.194, 22.357], [3.491, 7.477, 18.084], [6.921, 10.026, 18.18], [3.511, 9.858, 23.452], [1.868, 7.391, 20.208], [0.011, 9.86, 23.45], [5.255, 2.171, 20.274], [3.509, 0.824, 22.061], [8.76, 5.757, 23.878], [5.255, 5.756, 23.88], [7.014, 8.602, 21.876], [1.584, 1.14, 18.226], [0.009, 6.076, 22.058], [8.692, 0.874, 18.363], [5.22, 7.386, 20.153], [1.758, 5.756, 23.874], [3.509, 6.077, 22.058], [1.756, 3.317, 23.813], [7.009, 6.077, 22.065], [3.476, 4.922, 18.074], [3.503, 3.346, 21.863], [0.007, 4.606, 23.443], [7.024, 7.169, 18.289], [0.009, 8.597, 21.872], [6.86, 2.087, 18.269], [10.378, 3.645, 19.728], [3.506, 4.606, 23.445], [5.258, 1.942, 22.352], [8.558, 4.7, 19.622], [1.2, 5.986, 15.818], [7.011, 9.86, 23.457], [10.315, 2.298, 18.208], [1.758, 1.941, 22.345], [7.162, 8.635, 19.73], [1.763, 8.568, 23.822], [8.758, 3.318, 23.817], [0.004, 3.348, 21.86], [1.72, 6.079, 18.512], [5.248, 6.081, 18.546], [0.043, 8.85, 19.664], [3.976, 9.875, 17.822], [7.008, 3.351, 21.866], [7.01, 0.827, 22.067], [8.761, 8.569, 23.83], [0.511, 7.685, 18.1], [8.803, 9.962, 19.85], [7.008, 4.607, 23.449], [6.946, 3.513, 19.733], [3.501, 8.802, 19.807], [8.87, 7.521, 20.204], [8.764, 0.51, 23.878], [8.53, 5.692, 17.68], [1.682, 2.219, 20.084], [6.624, 4.717, 17.822], [5.219, 4.692, 19.987], [8.683, 2.202, 20.183], [3.518, 8.6, 21.871], [10.498, 5.08, 18.199], [8.761, 7.196, 22.358], [10.487, 10.251, 17.953], [6.639, 2.928, 15.766], [9.804, 5.814, 14.704], [10.203, 2.19, 15.328], [8.996, 7.1, 16.281], [1.794, 1.792, 16.397], [0.619, 8.076, 15.989], [4.511, 2.774, 12.559], [2.832, 4.06, 15.048], [0.093, 7.333, 11.592], [5.206, 9.927, 20.156], [2.619, 8.726, 15.791], [1.887, 9.974, 19.658], [9.123, 2.406, 12.594], [5.133, 7.983, 16.112], [4.19, 7.655, 13.536], [7.374, 9.117, 15.528]]}, "structure_after_r2SCAN": {"cell_angstrom": [10.5, 10.5, 29.0], "elements": "O O O O O Si O Si O O O O Si O Si O Si O Si O O O O Si O Si Si Si O Si O O O Si O Si Si O Si Si O O Si O O Si O Si O O O O O O O Si Si O O O O Si O O O O O O Si O O Si O Hf O O O O Hf Hf O O Hf O O Hf O O Hf O Hf O O O O O Hf O Hf O O O O O O O Hf O O O Hf Hf Hf O O Hf O Hf Hf O O O Hf Hf Hf O O O O O O Hf Hf Hf O O Hf O O O O O O Hf O Ba Lu Ba O O Lu O Ba Ba O O O O O Ba Ba", "tags": "00010111010101100110000000010110111000000010110111001100010111111011110112222121121122112121222212112222122121122112121222111122211211121111121211111111111111111", "positions_angstrom": [[1.98, 3.914, 7.879], [7.871, 2.614, 7.997], [5.545, 5.747, 6.501], [4.958, 7.982, 10.296], [4.013, 0.08, 5.921], [1.807, 0.986, 11.651], [3.734, 6.082, 9.087], [1.756, 3.994, 11.237], [9.98, 6.447, 5.119], [0.295, 0.378, 12.075], [4.756, 4.007, 8.269], [5.13, 1.504, 14.297], [0.583, 4.335, 8.609], [8.156, -0.016, 12.248], [3.459, 7.418, 9.922], [0.914, 9.46, 8.858], [7.845, 2.907, 6.382], [1.348, 2.408, 11.066], [2.42, 9.929, 9.139], [8.814, 4.104, 5.861], [8.344, 1.584, 5.546], [6.611, 7.559, 8.178], [1.002, 4.284, 5.465], [5.262, 9.753, 6.537], [1.362, 9.98, 6.345], [8.335, 0.04, 6.069], [10.143, 5.045, 5.96], [9.287, 1.0, 11.702], [5.351, 8.254, 5.914], [5.526, 4.033, 12.171], [6.815, 8.3, 12.642], [2.798, 0.661, 8.173], [8.344, 3.749, 10.372], [6.794, 9.62, 11.787], [2.951, 1.097, 12.802], [9.176, 7.733, 5.758], [5.084, 4.227, 6.699], [10.095, 8.07, 7.054], [2.203, 3.553, 6.291], [0.196, 9.522, 7.41], [6.27, 3.27, 6.131], [4.989, 9.603, 8.124], [4.655, 1.226, 12.804], [9.394, 0.018, 7.324], [8.972, 1.217, 10.128], [4.327, 4.696, 9.648], [2.123, 1.965, 5.986], [4.3, 8.153, 16.316], [5.397, -0.048, 12.067], [4.766, 4.786, 13.341], [6.756, 10.362, 6.408], [8.835, 9.25, 5.14], [2.521, 7.306, 11.176], [6.949, 9.465, 10.126], [10.26, 2.956, 8.781], [2.582, 0.539, 6.573], [6.294, 7.138, 6.631], [3.008, 8.481, 8.805], [7.734, 7.048, 5.95], [10.941, 7.499, 13.726], [7.086, 3.87, 12.673], [8.549, 3.906, 11.987], [9.395, 5.158, 12.443], [1.611, 4.415, 12.756], [2.5, -0.067, 10.646], [10.331, 5.324, 7.562], [3.192, 3.991, 10.525], [0.827, 4.877, 10.128], [8.8, 2.614, 9.312], [5.547, 4.833, 10.719], [3.7, 4.014, 5.883], [5.905, 8.674, 9.166], [9.008, 0.391, 15.756], [2.318, 6.623, 21.796], [5.815, -0.06, 23.323], [0.567, 0.253, 21.497], [5.814, 2.747, 23.261], [2.308, 4.117, 19.332], [9.318, 1.373, 21.791], [5.85, 0.261, 18.19], [4.181, 1.517, 17.801], [2.315, -0.06, 23.318], [4.023, 2.987, 19.189], [9.454, 4.021, 15.485], [5.819, 8.0, 23.269], [5.819, 6.624, 21.8], [4.049, 6.994, 17.523], [7.452, 9.502, 17.618], [4.068, 9.289, 22.895], [2.454, 6.836, 19.66], [0.569, 9.291, 22.893], [5.832, 1.619, 19.714], [4.067, 0.254, 21.503], [9.318, 5.188, 23.321], [5.813, 5.186, 23.323], [7.572, 8.032, 21.318], [2.183, 0.521, 17.732], [0.567, 5.506, 21.501], [9.239, 0.317, 17.787], [5.774, 6.834, 19.601], [2.316, 5.187, 23.316], [4.067, 5.507, 21.501], [2.314, 2.747, 23.256], [7.567, 5.508, 21.508], [4.106, 4.406, 17.515], [4.061, 2.777, 21.306], [0.565, 4.036, 22.885], [7.553, 6.68, 17.696], [0.567, 8.027, 21.315], [7.445, 1.553, 17.699], [10.964, 3.059, 19.17], [4.063, 4.037, 22.887], [5.816, 1.372, 21.794], [9.146, 4.148, 19.083], [1.947, 5.661, 15.698], [7.569, 9.29, 22.899], [10.903, 1.657, 17.682], [2.316, 1.372, 21.787], [7.682, 8.099, 19.174], [2.321, 7.998, 23.264], [9.316, 2.748, 23.26], [0.562, 2.778, 21.302], [2.228, 5.549, 17.819], [5.829, 5.537, 18.014], [0.562, 8.28, 19.197], [4.433, 9.439, 17.332], [7.565, 2.781, 21.308], [7.568, 0.258, 21.509], [9.319, 7.999, 23.273], [0.881, 7.039, 17.715], [9.354, 9.412, 19.258], [7.566, 4.038, 22.892], [7.54, 2.968, 19.187], [4.035, 8.245, 19.279], [9.372, 6.968, 19.68], [9.322, -0.059, 23.32], [9.148, 5.177, 17.144], [2.26, 1.645, 19.556], [7.227, 4.204, 17.252], [5.815, 4.146, 19.441], [9.238, 1.639, 19.619], [4.076, 8.03, 21.313], [11.06, 4.412, 17.612], [9.319, 6.626, 21.801], [11.06, 9.597, 17.3], [7.37, 2.474, 15.21], [10.701, 5.419, 14.276], [10.828, 1.756, 14.886], [9.62, 6.64, 15.832], [2.362, 1.11, 15.903], [1.012, 7.912, 15.77], [4.976, 2.519, 11.849], [3.485, 3.393, 15.15], [-0.044, 7.466, 11.372], [5.768, 9.375, 19.588], [3.043, 8.384, 15.363], [2.399, 9.403, 19.14], [9.202, 2.434, 12.489], [5.564, 7.652, 15.501], [4.307, 7.324, 13.182], [7.914, 8.448, 15.129]]}, "run_times": ["melt and quench of 2 cells with the learned potential PET-MAD, 64 runs (161 atoms): 1,954 to 5,116 s each on 4 vCPUs (AMD EPYC, Intel Xeon).", "r²SCAN relaxation, 128 runs (161 atoms): 110 to 1,022 s each on 16 vCPUs (AMD EPYC, Intel Xeon).", "HSE06 single point, 4 runs (161 atoms): 421 to 685 s each on 16 vCPUs (AMD EPYC, Intel Xeon)."]}